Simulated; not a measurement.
{"formula": "C15H19NO5", "space_group": "P-1", "property": "band gap", "method": {"name": "HSE06, without phonons or spin–orbit coupling, but for the values that name the coupling", "program": "dft", "known_error": ""}, "notes": ["Coordinates of k are in the reciprocal axes of the conventional cell."], "structure": {"cell": {"a": 7.055, "b": 7.186, "c": 15.199, "alpha": 90.18, "beta": 86.51, "gamma": 62.31}, "sites": [["C", "2i", 0.0172, 0.4849, 0.2781], ["C", "2i", 0.0605, 0.8558, 0.6214], ["C", "2i", 0.1429, 0.1177, 0.4205], ["C", "2i", 0.1663, 0.4969, 0.1359], ["C", "2i", 0.2023, 0.3696, 0.6773], ["C", "2i", 0.2013, 0.6261, 0.067], ["C", "2i", 0.2068, 0.4066, 0.3361], ["C", "2i", 0.2166, 0.808, 0.0875], ["C", "2i", 0.2301, 0.5515, 0.9797], ["C", "2i", 0.2491, 0.4491, 0.5904], ["C", "2i", 0.2657, 0.6532, 0.5942], ["C", "2i", 0.2613, 0.9154, 0.0205], ["C", "2i", 0.2689, 0.6599, 0.912], ["C", "2i", 0.2837, 0.8402, 0.9342], ["C", "2i", 0.2905, 0.1781, 0.3631], ["H", "2i", 0.0318, 0.8716, 0.6932], ["H", "2i", 0.0113, 0.353, 0.2452], ["H", "2i", 0.0913, 0.9869, 0.6032], ["H", "2i", 0.0994, 0.2027, 0.4846], ["H", "2i", 0.1284, 0.4635, 0.5454], ["H", "2i", 0.1682, 0.514, 0.3935], ["H", "2i", 0.2054, 0.2175, 0.664], ["H", "2i", 0.1975, 0.8633, 0.1555], ["H", "2i", 0.2235, 0.4069, 0.9659], ["H", "2i", 0.2391, 0.9518, 0.4349], ["H", "2i", 0.2759, 0.0552, 0.0351], ["H", "2i", 0.291, 0.6045, 0.8439], ["H", "2i", 0.3227, 0.6725, 0.5278], ["H", "2i", 0.3381, 0.4159, 0.2978], ["H", "2i", 0.3905, 0.6351, 0.6375], ["H", "2i", 0.3634, 0.2502, 0.7808], ["H", "2i", 0.3416, 0.0786, 0.3027], ["H", "2i", 0.4015, 0.324, 0.5615], ["H", "2i", 0.4372, 0.1353, 0.3971], ["O", "2i", 0.0499, 0.6086, 0.2074], ["O", "2i", 0.2377, 0.3075, 0.1264], ["O", "2i", 0.3208, 0.9017, 0.7868], ["O", "2i", 0.3666, 0.3406, 0.734], ["O", "2i", 0.3524, 0.1063, 0.8828], ["N", "2i", 0.3221, 0.9562, 0.8628]], "relaxed_in": "r²SCAN+rVV10", "starting_structure": "a measured one from the Crystallography Open Database"}, "values": {"band_gap_eV": 3.63, "gap_type": "direct", "valence_top_at": "zone-boundary point k = (0.5, 0.5, 0.5)", "conduction_bottom_at": "zone-boundary point k = (0.5, 0.5, 0.5)", "least_direct_gap_eV": 3.63, "band_gap_with_spin_orbit_eV": 3.63}, "ground_state": {"method": "r²SCAN+rVV10", "program": "dft", "energy_above_hull_meV_per_atom": 244, "band_gap_eV": 2.47, "magnetic_order": "none"}, "notes_on_the_results": {"notes": ["The conduction bands are as low at the zone-boundary point k = (0.5, 0.5, 0), to within 0.01 eV.", "Spin–orbit coupling doesn't change the gap in r²SCAN on this structure, and so is taken not to change HSE06's.", "The remaining notes are on the crystal's structure and ground state.", "Its volume ends 8% smaller than in the measured structure from which it began. The calculation leaves out thermal and zero-point expansion."]}, "run_times": {"this_property": ["HSE06 single point with band energies (80 atoms, 18 k-points, bands at 7 k-points): 99 s on 32 vCPUs (Intel Xeon).", "r²SCAN single point, 2 runs (80 atoms): 10 s (18 k-points) and 35 s (60 k-points) on 16 vCPUs (Intel Xeon).", "r²SCAN single point with band energies, 2 runs (80 atoms, 18 k-points): 33 s (bands at 70 k-points) and 36 s (bands at 32 k-points) on 16 vCPUs.", "r²SCAN+SOC single point with band energies (80 atoms, 18 k-points, with a search for the band edges over many further k-points): 69 s on 16 vCPUs (Intel Xeon).", "Together these used 1.7 vCPU-hours.", "Of these, the runs added for a study of the band edges with spin–orbit coupling (methods run: r²SCAN, r²SCAN+SOC) used 49 vCPU-minutes.", "A calculation may also rest on runs that weren't added for it."]}}